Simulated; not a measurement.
{"material": "MoIr on AlGaSb₂(110)", "family": "metallic compounds on III–V and II–VI semiconductors", "design": {"semiconductor": "AlGaSb2", "face": "(110)", "contact": "MoIr"}, "name": "MoIr on AlGaSb₂(110)", "semiconductor": "AlGaSb2", "semiconductor_face": "(110)", "contact": "MoIr", "contact_structure": "relaxed from COD 1523679", "contact_space_group": "Pmma", "spin": "none, so any magnetic order is left out", "terminating_element": null, "segregated_element": null, "method": "Periodic cells of alternating semiconductor and contact, each with two interfaces and its own orientation of the contact, which takes the strain. The learned potential PET-MAD chose each cell's endings and arrangement. Our DFT code then relaxed all but the semiconductor's middle in r²SCAN (PAW, 480 eV). A barrier joins r²SCAN's Fermi level to the bulk's HSE06 band edges through the electrostatic potential in that middle, with spin–orbit coupling in the valence edge. It and the interface energy are means of the cell's two interfaces. The interface energy is against the bulk semiconductor and the strained contact, whose strain energy is the learned potential's, at the chemical potentials given, which are in the middle of any range that is left free, and against the pure element for any added atoms. That with no reservoir has each cell at the potentials that favour it least, of those that the two crystals allow with the difference between the two mixed elements held as given. A relaxation has settled once its forces are under 0.12 eV/Å and the next step promises under 0.03 eV, or once they are under 0.35 eV/Å and two steps have gained under 0.03 eV.", "check_against_measurements": {"summary": "This method failed its comparison with measurements on such contacts. Against 47 published barriers of cleanly laid contacts on III–V crystals, nearly all pure metals and two on an antimony-covered face, it was 0.30 eV off (root mean square), and 0.19 eV too low on average. The difference between two contacts on one crystal was 0.22 eV off, which is worse than the 0.17 eV of predicting none, though the difference between two semiconductors under one metal did beat that. These compounds, the ordered alloys and interface energies are unchecked. So these values are this method's, and aren't known to be a real contact's.", "properties": {}}, "notes": ["every interface is clean and at 0 K; the search lets the outer 3 to 4 Å of each crystal mix, which for a reactive metal can take up most or all of the contact, as that may be only 11 Å thick", "the search is short and can miss the lowest arrangement, and the barriers have no image lowering or band bending", "the k-mesh is shifted to leave out the zone's centre, so states at a band's very edge aren't sampled; a negative barrier means that the Fermi level lies in the band, and its size is rough", "VASP supplied the band edges' small steps from the k-mesh to the true extrema, and the spin–orbit shift", "the two mixed elements' chemical potentials differ as the energies of formation of AlSb and GaSb do, or as nearly as the contact allows", "AlGaSb₂ is an ordered crystal, which stands for the alloy with equal parts", "a parent compound's calculated gap is 0.2 to 0.4 eV too narrow, so this crystal's is probably narrower than the real alloy's"], "electron_barrier_eV": 0.36, "hole_barrier_eV": 0.49, "hse06_band_gap_eV": 0.85, "interface_energy_J_per_m2": 0.67, "interface_energy_with_no_reservoir_J_per_m2": 0.93, "values_are": "means over the cells", "cells_without_a_result": 0, "barrier_standard_error_eV": 0.1, "barrier_standard_error_is": "from the 0.14 eV by which such a contact's cells usually scatter", "chemical_potentials_against_the_elements_eV": {"Al": -0.3, "Ga": -0.23, "Sb": -0.23, "Mo": -0.34, "Ir": -0.34}, "cells": [{"contact_face": "(101)", "contact_strains_percent": [5.3, -6.0], "area_angstrom2": 53.6, "formula": "Al18Ga12Ir30Mo24Sb26", "electron_barrier_eV": 0.35, "hole_barrier_eV": 0.5, "interface_energy_J_per_m2": 0.32, "k_mesh": [4, 4, 1], "largest_force_eV_per_angstrom": 0.061, "relaxation_settled": true, "thickest_mixed_layer_angstrom": 0.0, "contact_atoms": 54, "contact_atoms_over_3.6_angstrom_from_the_semiconductors": 34, "structure_from_the_learned_potential": {"lattice_angstrom": [[0.0, 6.152, 0.0], [-8.716, 0.0, 0.0], [4.105, 0.685, 43.353]], "species": ["Mo", "Mo", "Mo", "Mo", "Mo", "Mo", "Ir", "Ir", "Ir", "Ir", "Ir", "Ir", "Al", "Al", "Al", "Al", "Sb", "Sb", "Ga", "Sb", "Sb", "Ga", "Sb", "Al", "Al", "Sb", "Sb", "Sb", "Ga", "Ga", "Sb", "Al", "Sb", "Al", "Ga", "Sb", "Ga", "Sb", "Sb", "Al", "Sb", "Al", "Ga", "Sb", "Ga", "Sb", "Sb", "Al", "Sb", "Al", "Ga", "Sb", "Ga", "Sb", "Sb", "Sb", "Al", "Al", "Ga", "Ga", "Sb", "Sb", "Sb", "Sb", "Al", "Al", "Al", "Al", "Ir", "Ir", "Ir", "Ir", "Ir", "Ir", "Mo", "Mo", "Mo", "Mo", "Mo", "Mo", "Ir", "Ir", "Ir", "Ir", "Ir", "Ir", "Mo", "Mo", "Mo", "Mo", "Mo", "Mo", "Ir", "Ir", "Ir", "Ir", "Ir", "Ir", "Mo", "Mo", "Mo", "Mo", "Mo", "Mo", "Ir", "Ir", "Ir", "Ir", "Ir", "Ir"], "cartesian_positions_angstrom": [[-0.449, 4.605, -17.928], [-3.422, 4.593, -17.92], [-6.274, 4.596, -17.884], [-0.51, 2.048, -17.63], [-3.425, 2.049, -17.611], [-6.217, 2.054, -17.596], [-7.721, 0.212, -16.161], [-1.942, 0.2, -16.162], [-4.827, 0.182, -16.102], [-1.92, 3.49, -15.857], [-7.76, 3.421, -15.788], [-4.816, 3.481, -15.712], [-0.522, 1.735, -14.652], [-3.338, 1.768, -14.635], [-6.278, 1.741, -14.596], [-0.471, 5.064, -14.487], [-3.318, 5.0, -14.113], [-6.41, 4.928, -14.079], [-0.081, 6.044, -12.139], [-2.161, 1.702, -12.034], [-6.55, 1.456, -11.929], [-4.256, 0.076, -11.723], [-0.005, 4.673, -9.839], [-6.576, 3.11, -9.844], [-2.134, 3.115, -9.785], [-4.346, 4.552, -9.717], [-6.54, 1.566, -7.65], [-2.166, 1.532, -7.637], [-8.7, 6.164, -7.622], [-4.366, 0.025, -7.602], [-4.358, 4.62, -5.448], [-6.537, 3.076, -5.448], [0.0, 4.62, -5.448], [-2.179, 3.076, -5.448], [-4.358, 0.0, -3.269], [-6.537, 1.532, -3.269], [0.0, 0.0, -3.269], [-2.179, 1.532, -3.269], [-4.358, 4.62, -1.09], [-6.537, 3.076, -1.09], [0.0, 4.62, -1.09], [-2.179, 3.076, -1.09], [-4.358, 0.0, 1.09], [-6.537, 1.532, 1.09], [0.0, 0.0, 1.09], [-2.179, 1.532, 1.09], [-4.358, 4.62, 3.269], [-6.537, 3.076, 3.269], [0.0, 4.62, 3.269], [-2.179, 3.076, 3.269], [-4.358, 0.0, 5.448], [-6.537, 1.532, 5.448], [0.0, 0.0, 5.448], [-2.179, 1.532, 5.448], [-4.373, 4.58, 7.582], [-8.71, 4.579, 7.582], [-2.184, 3.071, 7.64], [-6.541, 3.051, 7.656], [-4.381, 0.032, 9.666], [-8.697, 0.03, 9.666], [-2.179, 1.556, 9.862], [-6.539, 1.65, 9.97], [-8.165, 4.678, 11.955], [-4.916, 4.678, 11.958], [-2.182, 1.78, 12.562], [-2.181, 4.645, 12.704], [-5.195, 1.816, 12.664], [-7.885, 1.817, 12.666], [-6.542, 6.072, 13.701], [-3.668, 0.13, 13.783], [-0.7, 0.131, 13.785], [-3.667, 3.243, 14.163], [-0.701, 3.241, 14.165], [-6.542, 3.292, 14.268], [-7.905, 1.423, 15.618], [-5.175, 1.423, 15.617], [-2.183, 1.441, 15.624], [-2.183, 5.04, 15.895], [-5.104, 5.042, 15.9], [-7.978, 5.04, 15.901], [-0.72, 3.165, 17.075], [-3.647, 3.165, 17.074], [-6.54, 3.178, 17.129], [-0.731, 0.525, 17.646], [-3.639, 0.525, 17.647], [-6.541, 0.522, 17.679], [-2.183, 4.76, 18.772], [-5.078, 4.758, 18.792], [-8.002, 4.759, 18.79], [-2.184, 2.223, 19.265], [-5.076, 2.219, 19.284], [-8.004, 2.218, 19.282], [-0.737, 0.311, 20.431], [-3.632, 0.311, 20.434], [-6.539, 0.312, 20.44], [-0.736, 3.856, 20.922], [-3.633, 3.856, 20.929], [-6.541, 3.856, 20.928], [-2.185, 1.944, 22.079], [-5.082, 1.945, 22.09], [-7.994, 1.947, 22.081], [-2.186, 5.559, 22.583], [-5.082, 5.556, 22.587], [-7.996, 5.559, 22.576], [-0.736, 3.638, 23.692], [-3.624, 3.64, 23.717], [-6.55, 3.64, 23.703], [-0.737, 1.002, 24.259], [-3.616, 1.014, 24.272], [-6.554, 0.997, 24.274]]}, "structure_relaxed_in_r2scan": {"lattice_angstrom": [[0.0, 6.152, 0.0], [-8.716, 0.0, 0.0], [4.032, 0.752, 43.388]], "species": ["Mo", "Mo", "Mo", "Mo", "Mo", "Mo", "Ir", "Ir", "Ir", "Ir", "Ir", "Ir", "Al", "Al", "Al", "Al", "Sb", "Sb", "Ga", "Sb", "Sb", "Ga", "Sb", "Al", "Al", "Sb", "Sb", "Sb", "Ga", "Ga", "Sb", "Al", "Sb", "Al", "Ga", "Sb", "Ga", "Sb", "Sb", "Al", "Sb", "Al", "Ga", "Sb", "Ga", "Sb", "Sb", "Al", "Sb", "Al", "Ga", "Sb", "Ga", "Sb", "Sb", "Sb", "Al", "Al", "Ga", "Ga", "Sb", "Sb", "Sb", "Sb", "Al", "Al", "Al", "Al", "Ir", "Ir", "Ir", "Ir", "Ir", "Ir", "Mo", "Mo", "Mo", "Mo", "Mo", "Mo", "Ir", "Ir", "Ir", "Ir", "Ir", "Ir", "Mo", "Mo", "Mo", "Mo", "Mo", "Mo", "Ir", "Ir", "Ir", "Ir", "Ir", "Ir", "Mo", "Mo", "Mo", "Mo", "Mo", "Mo", "Ir", "Ir", "Ir", "Ir", "Ir", "Ir"], "cartesian_positions_angstrom": [[-0.379, 4.51, -17.947], [-3.338, 4.517, -17.935], [-6.198, 4.512, -17.938], [-0.414, 1.948, -17.65], [-3.312, 1.961, -17.62], [-6.19, 1.956, -17.607], [-7.647, 0.122, -16.2], [-1.862, 0.132, -16.186], [-4.746, 0.136, -16.132], [-1.845, 3.489, -15.918], [-7.678, 3.461, -15.897], [-4.754, 3.475, -15.836], [-0.41, 1.696, -14.828], [-3.261, 1.725, -14.728], [-6.229, 1.695, -14.702], [-0.402, 5.02, -14.455], [-3.242, 4.934, -14.106], [-6.322, 4.849, -14.089], [-0.121, 6.035, -12.122], [-2.198, 1.699, -12.071], [-6.584, 1.476, -12.0], [-4.297, 0.151, -11.624], [-0.046, 4.681, -9.822], [-6.613, 3.104, -9.875], [-2.173, 3.1, -9.793], [-4.384, 4.55, -9.701], [-6.568, 1.565, -7.661], [-2.187, 1.523, -7.634], [-8.721, 6.156, -7.615], [-4.392, 0.028, -7.597], [-4.358, 4.62, -5.448], [-6.537, 3.076, -5.448], [0.0, 4.62, -5.448], [-2.179, 3.076, -5.448], [-4.358, 0.0, -3.269], [-6.537, 1.532, -3.269], [0.0, 0.0, -3.269], [-2.179, 1.532, -3.269], [-4.358, 4.62, -1.09], [-6.537, 3.076, -1.09], [0.0, 4.62, -1.09], [-2.179, 3.076, -1.09], [-4.358, 0.0, 1.09], [-6.537, 1.532, 1.09], [0.0, 0.0, 1.09], [-2.179, 1.532, 1.09], [-4.358, 4.62, 3.269], [-6.537, 3.076, 3.269], [0.0, 4.62, 3.269], [-2.179, 3.076, 3.269], [-4.358, 0.0, 5.448], [-6.537, 1.532, 5.448], [0.0, 0.0, 5.448], [-2.179, 1.532, 5.448], [-4.365, 4.599, 7.585], [-8.712, 4.598, 7.584], [-2.18, 3.073, 7.656], [-6.538, 3.056, 7.672], [-4.357, 0.042, 9.685], [-8.718, 0.043, 9.682], [-2.18, 1.598, 9.917], [-6.538, 1.645, 9.991], [-8.177, 4.66, 11.907], [-4.902, 4.656, 11.909], [-2.182, 1.782, 12.66], [-2.18, 4.604, 12.64], [-5.204, 1.854, 12.725], [-7.872, 1.857, 12.724], [-6.539, 6.0, 13.678], [-3.684, 0.07, 13.792], [-0.676, 0.073, 13.792], [-3.657, 3.278, 14.206], [-0.703, 3.276, 14.207], [-6.538, 3.272, 14.381], [-7.958, 1.404, 15.593], [-5.117, 1.404, 15.593], [-2.18, 1.437, 15.591], [-2.182, 5.06, 15.83], [-5.116, 5.034, 15.861], [-7.961, 5.031, 15.864], [-0.724, 3.172, 17.11], [-3.637, 3.171, 17.111], [-6.538, 3.164, 17.165], [-0.726, 0.514, 17.618], [-3.634, 0.512, 17.617], [-6.538, 0.509, 17.635], [-2.181, 4.753, 18.805], [-5.073, 4.756, 18.818], [-8.001, 4.757, 18.82], [-2.18, 2.224, 19.221], [-5.077, 2.23, 19.246], [-8.0, 2.229, 19.244], [-0.729, 0.316, 20.447], [-3.634, 0.316, 20.445], [-6.537, 0.32, 20.441], [-0.732, 3.838, 20.902], [-3.629, 3.84, 20.906], [-6.538, 3.843, 20.905], [-2.181, 1.934, 22.105], [-5.091, 1.935, 22.11], [-7.984, 1.934, 22.105], [-2.18, 5.559, 22.549], [-5.08, 5.56, 22.538], [-7.998, 5.558, 22.536], [-0.727, 3.653, 23.733], [-3.623, 3.654, 23.736], [-6.546, 3.654, 23.729], [-0.727, 1.019, 24.207], [-3.62, 1.014, 24.209], [-6.55, 1.008, 24.216]]}}, {"contact_face": "(100)", "contact_strains_percent": [3.5, -2.5], "area_angstrom2": 107.2, "formula": "Al31Ga24Ir56Mo55Sb52", "electron_barrier_eV": 0.37, "hole_barrier_eV": 0.47, "interface_energy_J_per_m2": 1.02, "rough_electron_barriers_at_the_semiconductors_upper_and_lower_faces_from_the_field_in_its_middle_eV": [0.48, 0.27], "k_mesh": [4, 2, 1], "largest_force_eV_per_angstrom": 0.066, "relaxation_settled": true, "thickest_mixed_layer_angstrom": 0.1, "contact_atoms": 111, "contact_atoms_over_3.6_angstrom_from_the_semiconductors": 77, "structure_from_the_learned_potential": {"lattice_angstrom": [[4.358, 6.152, 0.0], [-13.075, 6.152, 0.0], [1.586, 1.958, 44.0]], "species": ["Mo", "Ir", "Ir", "Ir", "Mo", "Ir", "Mo", "Ir", "Ir", "Mo", "Ir", "Mo", "Mo", "Mo", "Mo", "Ir", "Mo", "Mo", "Mo", "Mo", "Mo", "Mo", "Mo", "Mo", "Ir", "Ir", "Ir", "Ir", "Ir", "Ir", "Ir", "Ir", "Al", "Al", "Al", "Al", "Al", "Al", "Sb", "Sb", "Sb", "Sb", "Sb", "Sb", "Ga", "Ga", "Sb", "Sb", "Ga", "Ga", "Sb", "Al", "Al", "Sb", "Sb", "Al", "Al", "Sb", "Sb", "Sb", "Sb", "Sb", "Ga", "Ga", "Ga", "Ga", "Sb", "Al", "Sb", "Al", "Sb", "Al", "Sb", "Al", "Ga", "Sb", "Ga", "Sb", "Ga", "Sb", "Ga", "Sb", "Sb", "Al", "Sb", "Al", "Sb", "Al", "Sb", "Al", "Ga", "Sb", "Ga", "Sb", "Ga", "Sb", "Ga", "Sb", "Sb", "Al", "Sb", "Al", "Sb", "Al", "Sb", "Al", "Ga", "Sb", "Ga", "Sb", "Ga", "Sb", "Ga", "Sb", "Sb", "Sb", "Al", "Sb", "Sb", "Al", "Al", "Al", "Ga", "Ga", "Ga", "Sb", "Ga", "Sb", "Sb", "Sb", "Sb", "Sb", "Sb", "Sb", "Al", "Al", "Al", "Al", "Ir", "Ir", "Ir", "Ir", "Al", "Ir", "Ir", "Mo", "Mo", "Ir", "Mo", "Mo", "Ir", "Mo", "Mo", "Mo", "Mo", "Ir", "Mo", "Ir", "Mo", "Ir", "Mo", "Ir", "Ir", "Mo", "Mo", "Ir", "Mo", "Ir", "Mo", "Ir", "Ir", "Ir", "Ir", "Ir", "Ir", "Ir", "Ir", "Ir", "Mo", "Mo", "Mo", "Mo", "Mo", "Mo", "Mo", "Mo", "Mo", "Mo", "Mo", "Mo", "Mo", "Mo", "Mo", "Mo", "Ir", "Ir", "Ir", "Ir", "Ir", "Ir", "Ir", "Ir", "Ir", "Ir", "Ir", "Ir", "Ir", "Ir", "Ir", "Ir", "Mo", "Mo", "Mo", "Mo", "Mo", "Mo", "Mo", "Mo"], "cartesian_positions_angstrom": [[-9.367, 7.795, -18.745], [-0.94, 2.749, -18.726], [1.804, 3.541, -18.717], [-4.76, 6.6, -18.711], [-0.127, 5.475, -18.72], [-2.034, 7.351, -18.711], [-3.922, 9.329, -18.718], [-10.207, 5.07, -18.7], [-7.467, 5.842, -18.7], [-12.116, 6.994, -18.714], [-3.65, 1.984, -18.691], [-2.835, 4.712, -18.696], [-5.594, 3.92, -18.684], [2.616, 6.242, -18.683], [-6.65, 8.55, -18.67], [-8.56, 10.461, -18.637], [0.212, 3.884, -16.667], [-9.066, 6.173, -16.654], [-0.872, 8.5, -16.641], [-6.314, 6.952, -16.621], [-3.615, 7.75, -16.618], [-2.546, 3.152, -16.611], [2.926, 4.693, -16.556], [-7.436, 11.613, -16.544], [-10.942, 8.121, -16.505], [-4.435, 5.022, -16.487], [-5.507, 9.645, -16.471], [-8.211, 8.849, -16.422], [-7.147, 4.26, -16.446], [1.033, 6.554, -16.43], [-0.585, 1.245, -16.428], [-1.697, 5.836, -16.374], [0.72, 2.27, -14.524], [-9.55, 7.855, -14.52], [-3.535, 6.237, -14.525], [-2.114, 1.417, -14.516], [-6.652, 8.999, -14.399], [-2.481, 8.824, -14.401], [-0.101, 5.232, -14.321], [-4.158, 3.476, -14.284], [-8.784, 4.838, -14.266], [-8.784, 10.733, -14.11], [-11.034, 7.748, -12.09], [-6.471, 7.65, -12.091], [-4.272, 6.073, -12.091], [-8.733, 6.223, -11.931], [-2.094, 1.431, -11.867], [-2.241, 7.837, -11.874], [-0.07, 6.318, -11.834], [-8.704, 12.15, -11.82], [-4.329, 4.661, -9.835], [-6.486, 9.142, -9.853], [2.158, 3.1, -9.848], [-0.017, 4.63, -9.803], [-8.763, 4.656, -9.783], [-2.179, 3.108, -9.779], [-6.536, 3.205, -9.73], [-8.664, 10.641, -9.703], [-10.916, 7.708, -7.663], [-2.173, 1.531, -7.637], [-6.521, 7.677, -7.638], [-2.166, 7.717, -7.634], [-4.334, 6.166, -7.617], [0.001, 6.16, -7.608], [-8.711, 12.295, -7.603], [-8.734, 6.18, -7.599], [-8.716, 4.62, -5.448], [-6.537, 9.228, -5.448], [-4.358, 4.62, -5.448], [-6.537, 3.076, -5.448], [-8.716, 10.772, -5.448], [2.179, 3.076, -5.448], [0.0, 4.62, -5.448], [-2.179, 3.076, -5.448], [-8.716, 6.152, -3.269], [-6.537, 7.684, -3.269], [-4.358, 6.152, -3.269], [-2.179, 7.684, -3.269], [4.358, 6.152, -3.269], [-10.896, 7.684, -3.269], [0.0, 6.152, -3.269], [-2.179, 1.532, -3.269], [-8.716, 4.62, -1.09], [-6.537, 9.228, -1.09], [-4.358, 4.62, -1.09], [-6.537, 3.076, -1.09], [-8.716, 10.772, -1.09], [2.179, 3.076, -1.09], [0.0, 4.62, -1.09], [-2.179, 3.076, -1.09], [-8.716, 6.152, 1.09], [-6.537, 7.684, 1.09], [-4.358, 6.152, 1.09], [-2.179, 7.684, 1.09], [4.358, 6.152, 1.09], [-10.896, 7.684, 1.09], [0.0, 6.152, 1.09], [-2.179, 1.532, 1.09], [-8.716, 4.62, 3.269], [-6.537, 9.228, 3.269], [-4.358, 4.62, 3.269], [-6.537, 3.076, 3.269], [-8.716, 10.772, 3.269], [2.179, 3.076, 3.269], [0.0, 4.62, 3.269], [-2.179, 3.076, 3.269], [-8.716, 6.152, 5.448], [-6.537, 7.684, 5.448], [-4.358, 6.152, 5.448], [-2.179, 7.684, 5.448], [4.358, 6.152, 5.448], [-10.896, 7.684, 5.448], [0.0, 6.152, 5.448], [-2.179, 1.532, 5.448], [0.06, 4.528, 7.528], [-8.661, 10.771, 7.597], [-2.2, 3.135, 7.595], [-4.419, 4.609, 7.624], [-8.766, 4.571, 7.633], [-2.224, 9.216, 7.63], [-10.809, 9.21, 7.628], [-6.555, 9.098, 7.734], [0.026, 6.154, 9.559], [0.084, 0.152, 9.647], [-4.628, 6.259, 9.691], [-2.244, 7.522, 9.718], [-8.595, 6.093, 9.813], [-2.204, 1.662, 9.824], [-10.726, 7.742, 9.865], [-6.642, 7.892, 10.12], [0.392, 4.835, 11.867], [-5.009, 4.796, 11.942], [-8.998, 4.377, 12.02], [-8.345, 11.245, 12.034], [-10.574, 9.219, 12.121], [-0.396, 1.964, 12.21], [-3.224, 2.581, 12.244], [-1.765, 7.987, 12.263], [-6.592, 10.811, 14.025], [0.98, 3.078, 14.126], [-9.316, 9.907, 14.136], [-0.1, 7.757, 14.182], [-7.418, 8.066, 14.185], [-5.512, 6.275, 14.198], [-1.748, 2.37, 14.212], [1.796, 5.844, 14.22], [-6.386, 3.638, 14.229], [-8.262, 5.544, 14.227], [-0.966, 5.12, 14.247], [-4.636, 8.901, 14.259], [-2.804, 6.976, 14.263], [-3.618, 4.373, 14.324], [0.145, 0.404, 14.332], [-10.214, 7.314, 14.361], [-5.056, 10.515, 16.347], [0.65, 4.721, 16.334], [-10.544, 8.936, 16.383], [3.356, 5.444, 16.366], [1.459, 7.399, 16.393], [-4.798, 3.197, 16.382], [-6.688, 5.157, 16.395], [-11.343, 6.214, 16.382], [-5.885, 7.85, 16.392], [-3.985, 5.908, 16.42], [-1.237, 6.66, 16.424], [-3.142, 8.603, 16.406], [-0.159, 2.04, 16.423], [-2.055, 3.956, 16.419], [-7.766, 9.725, 16.447], [-8.601, 7.071, 16.449], [1.004, 3.136, 18.634], [-1.716, 2.356, 18.636], [-9.347, 10.052, 18.622], [-5.528, 6.224, 18.637], [-0.075, 7.752, 18.636], [-8.245, 5.441, 18.628], [-2.8, 6.987, 18.632], [-6.616, 10.823, 18.621], [-0.887, 5.071, 18.639], [-3.614, 4.308, 18.634], [1.824, 5.835, 18.63], [-7.429, 8.162, 18.636], [-6.334, 3.548, 18.646], [-10.161, 7.376, 18.624], [-4.703, 8.929, 18.619], [0.188, 0.447, 18.619], [-0.164, 2.031, 20.836], [1.471, 7.416, 20.846], [-10.515, 8.956, 20.843], [-6.702, 5.12, 20.842], [-1.255, 6.65, 20.845], [-5.064, 10.498, 20.848], [-3.974, 5.884, 20.844], [-7.789, 9.734, 20.852], [0.657, 4.747, 20.85], [-2.066, 3.976, 20.848], [3.378, 5.516, 20.845], [-5.876, 7.831, 20.851], [-4.789, 3.211, 20.849], [-8.609, 7.057, 20.846], [-3.156, 8.596, 20.847], [-11.33, 6.283, 20.841], [1.006, 3.126, 23.054], [-1.714, 2.359, 23.063], [-9.342, 10.056, 23.056], [-5.528, 6.208, 23.057], [-0.083, 7.742, 23.053], [-8.255, 5.439, 23.061], [-2.804, 6.974, 23.06], [-6.614, 10.837, 23.062], [-0.9, 5.074, 23.054], [-3.617, 4.302, 23.057], [1.831, 5.843, 23.065], [-7.433, 8.148, 23.059], [-6.345, 3.537, 23.057], [-10.16, 7.378, 23.054], [-4.705, 8.926, 23.052], [0.202, 0.464, 23.056]]}, "structure_relaxed_in_r2scan": {"lattice_angstrom": [[4.358, 6.152, 0.0], [-13.075, 6.152, 0.0], [1.606, 1.966, 43.992]], "species": ["Mo", "Ir", "Ir", "Ir", "Mo", "Ir", "Mo", "Ir", "Ir", "Mo", "Ir", "Mo", "Mo", "Mo", "Mo", "Ir", "Mo", "Mo", "Mo", "Mo", "Mo", "Mo", "Mo", "Mo", "Ir", "Ir", "Ir", "Ir", "Ir", "Ir", "Ir", "Ir", "Al", "Al", "Al", "Al", "Al", "Al", "Sb", "Sb", "Sb", "Sb", "Sb", "Sb", "Ga", "Ga", "Sb", "Sb", "Ga", "Ga", "Sb", "Al", "Al", "Sb", "Sb", "Al", "Al", "Sb", "Sb", "Sb", "Sb", "Sb", "Ga", "Ga", "Ga", "Ga", "Sb", "Al", "Sb", "Al", "Sb", "Al", "Sb", "Al", "Ga", "Sb", "Ga", "Sb", "Ga", "Sb", "Ga", "Sb", "Sb", "Al", "Sb", "Al", "Sb", "Al", "Sb", "Al", "Ga", "Sb", "Ga", "Sb", "Ga", "Sb", "Ga", "Sb", "Sb", "Al", "Sb", "Al", "Sb", "Al", "Sb", "Al", "Ga", "Sb", "Ga", "Sb", "Ga", "Sb", "Ga", "Sb", "Sb", "Sb", "Al", "Sb", "Sb", "Al", "Al", "Al", "Ga", "Ga", "Ga", "Sb", "Ga", "Sb", "Sb", "Sb", "Sb", "Sb", "Sb", "Sb", "Al", "Al", "Al", "Al", "Ir", "Ir", "Ir", "Ir", "Al", "Ir", "Ir", "Mo", "Mo", "Ir", "Mo", "Mo", "Ir", "Mo", "Mo", "Mo", "Mo", "Ir", "Mo", "Ir", "Mo", "Ir", "Mo", "Ir", "Ir", "Mo", "Mo", "Ir", "Mo", "Ir", "Mo", "Ir", "Ir", "Ir", "Ir", "Ir", "Ir", "Ir", "Ir", "Ir", "Mo", "Mo", "Mo", "Mo", "Mo", "Mo", "Mo", "Mo", "Mo", "Mo", "Mo", "Mo", "Mo", "Mo", "Mo", "Mo", "Ir", "Ir", "Ir", "Ir", "Ir", "Ir", "Ir", "Ir", "Ir", "Ir", "Ir", "Ir", "Ir", "Ir", "Ir", "Ir", "Mo", "Mo", "Mo", "Mo", "Mo", "Mo", "Mo", "Mo"], "cartesian_positions_angstrom": [[-9.392, 7.788, -18.72], [-0.955, 2.779, -18.749], [1.791, 3.569, -18.739], [-4.772, 6.625, -18.731], [-0.149, 5.467, -18.729], [-2.052, 7.381, -18.729], [-3.938, 9.31, -18.696], [-10.212, 5.099, -18.709], [-7.483, 5.868, -18.711], [-12.119, 6.987, -18.705], [-3.665, 2.002, -18.722], [-2.865, 4.7, -18.691], [-5.594, 3.909, -18.696], [2.59, 6.234, -18.669], [-6.657, 8.545, -18.674], [-8.567, 10.485, -18.668], [0.207, 3.88, -16.693], [-9.056, 6.186, -16.639], [-0.872, 8.483, -16.643], [-6.322, 6.946, -16.632], [-3.626, 7.713, -16.62], [-2.568, 3.117, -16.643], [2.95, 4.673, -16.59], [-7.471, 11.596, -16.554], [-10.96, 8.134, -16.535], [-4.444, 5.032, -16.51], [-5.508, 9.669, -16.482], [-8.2, 8.856, -16.43], [-7.155, 4.256, -16.498], [1.0, 6.548, -16.433], [-0.592, 1.263, -16.428], [-1.698, 5.842, -16.41], [0.706, 2.297, -14.539], [-9.586, 7.949, -14.536], [-3.515, 6.191, -14.511], [-2.135, 1.448, -14.528], [-6.635, 8.962, -14.408], [-2.47, 8.803, -14.425], [-0.135, 5.256, -14.334], [-4.145, 3.461, -14.294], [-8.744, 4.786, -14.279], [-8.782, 10.706, -14.13], [-11.039, 7.716, -12.09], [-6.48, 7.644, -12.071], [-4.219, 6.155, -12.082], [-8.732, 6.183, -11.925], [-2.103, 1.372, -11.874], [-2.215, 7.914, -11.853], [-0.101, 6.309, -11.819], [-8.694, 12.103, -11.814], [-4.292, 4.709, -9.843], [-6.488, 9.129, -9.832], [2.146, 3.08, -9.844], [-0.033, 4.612, -9.789], [-8.749, 4.64, -9.758], [-2.192, 3.081, -9.808], [-6.482, 3.239, -9.705], [-8.67, 10.627, -9.682], [-10.916, 7.692, -7.65], [-2.177, 1.526, -7.641], [-6.504, 7.651, -7.621], [-2.151, 7.722, -7.622], [-4.303, 6.159, -7.622], [-0.001, 6.156, -7.615], [-8.72, 12.296, -7.607], [-8.73, 6.177, -7.599], [-8.716, 4.62, -5.448], [-6.537, 9.228, -5.448], [-4.358, 4.62, -5.448], [-6.537, 3.076, -5.448], [-8.716, 10.772, -5.448], [2.179, 3.076, -5.448], [0.0, 4.62, -5.448], [-2.179, 3.076, -5.448], [-8.716, 6.152, -3.269], [-6.537, 7.684, -3.269], [-4.358, 6.152, -3.269], [-2.179, 7.684, -3.269], [4.358, 6.152, -3.269], [-10.896, 7.684, -3.269], [0.0, 6.152, -3.269], [-2.179, 1.532, -3.269], [-8.716, 4.62, -1.09], [-6.537, 9.228, -1.09], [-4.358, 4.62, -1.09], [-6.537, 3.076, -1.09], [-8.716, 10.772, -1.09], [2.179, 3.076, -1.09], [0.0, 4.62, -1.09], [-2.179, 3.076, -1.09], [-8.716, 6.152, 1.09], [-6.537, 7.684, 1.09], [-4.358, 6.152, 1.09], [-2.179, 7.684, 1.09], [4.358, 6.152, 1.09], [-10.896, 7.684, 1.09], [0.0, 6.152, 1.09], [-2.179, 1.532, 1.09], [-8.716, 4.62, 3.269], [-6.537, 9.228, 3.269], [-4.358, 4.62, 3.269], [-6.537, 3.076, 3.269], [-8.716, 10.772, 3.269], [2.179, 3.076, 3.269], [0.0, 4.62, 3.269], [-2.179, 3.076, 3.269], [-8.716, 6.152, 5.448], [-6.537, 7.684, 5.448], [-4.358, 6.152, 5.448], [-2.179, 7.684, 5.448], [4.358, 6.152, 5.448], [-10.896, 7.684, 5.448], [0.0, 6.152, 5.448], [-2.179, 1.532, 5.448], [0.049, 4.534, 7.526], [-8.666, 10.78, 7.59], [-2.214, 3.138, 7.599], [-4.425, 4.63, 7.628], [-8.764, 4.575, 7.628], [-2.219, 9.213, 7.639], [-10.818, 9.214, 7.632], [-6.558, 9.108, 7.723], [0.016, 6.162, 9.554], [0.063, 0.163, 9.648], [-4.629, 6.279, 9.71], [-2.246, 7.53, 9.746], [-8.616, 6.084, 9.827], [-2.219, 1.655, 9.822], [-10.736, 7.734, 9.86], [-6.664, 7.898, 10.1], [0.41, 4.794, 11.841], [-5.023, 4.781, 11.95], [-8.996, 4.375, 12.035], [-8.3, 11.266, 12.037], [-10.559, 9.229, 12.128], [-0.385, 2.097, 12.243], [-3.211, 2.584, 12.255], [-1.704, 8.08, 12.263], [-6.56, 10.924, 14.039], [1.013, 3.082, 14.172], [-9.321, 9.974, 14.149], [-0.093, 7.76, 14.183], [-7.43, 8.075, 14.185], [-5.509, 6.275, 14.215], [-1.747, 2.389, 14.24], [1.766, 5.82, 14.239], [-6.371, 3.642, 14.258], [-8.244, 5.553, 14.237], [-0.934, 5.083, 14.271], [-4.661, 8.906, 14.304], [-2.79, 6.992, 14.224], [-3.624, 4.376, 14.32], [0.135, 0.418, 14.337], [-10.152, 7.337, 14.377], [-5.054, 10.527, 16.363], [0.655, 4.743, 16.374], [-10.522, 8.945, 16.406], [3.371, 5.477, 16.384], [1.472, 7.398, 16.394], [-4.787, 3.227, 16.405], [-6.672, 5.178, 16.379], [-11.34, 6.246, 16.4], [-5.889, 7.868, 16.416], [-3.981, 5.914, 16.399], [-1.248, 6.655, 16.386], [-3.129, 8.621, 16.402], [-0.167, 2.044, 16.421], [-2.064, 3.985, 16.432], [-7.754, 9.724, 16.449], [-8.607, 7.054, 16.484], [1.019, 3.117, 18.622], [-1.71, 2.343, 18.619], [-9.332, 10.043, 18.612], [-5.52, 6.202, 18.622], [-0.076, 7.736, 18.61], [-8.245, 5.409, 18.628], [-2.796, 6.974, 18.616], [-6.612, 10.801, 18.604], [-0.89, 5.074, 18.653], [-3.623, 4.302, 18.641], [1.824, 5.828, 18.635], [-7.437, 8.148, 18.651], [-6.338, 3.543, 18.642], [-10.15, 7.364, 18.631], [-4.711, 8.904, 18.617], [0.181, 0.444, 18.637], [-0.159, 2.038, 20.842], [1.474, 7.425, 20.836], [-10.516, 8.965, 20.858], [-6.699, 5.124, 20.846], [-1.252, 6.658, 20.831], [-5.058, 10.511, 20.863], [-3.973, 5.894, 20.849], [-7.784, 9.735, 20.854], [0.659, 4.74, 20.838], [-2.067, 3.97, 20.841], [3.385, 5.511, 20.842], [-5.877, 7.826, 20.847], [-4.791, 3.206, 20.837], [-8.602, 7.057, 20.846], [-3.155, 8.596, 20.832], [-11.33, 6.277, 20.836], [1.009, 3.118, 23.072], [-1.71, 2.352, 23.071], [-9.335, 10.042, 23.071], [-5.526, 6.198, 23.072], [-0.074, 7.737, 23.066], [-8.247, 5.431, 23.078], [-2.798, 6.967, 23.061], [-6.606, 10.829, 23.078], [-0.904, 5.076, 23.03], [-3.616, 4.306, 23.025], [1.829, 5.845, 23.03], [-7.438, 8.148, 23.041], [-6.355, 3.537, 23.027], [-10.158, 7.379, 23.037], [-4.712, 8.922, 23.035], [0.198, 0.466, 23.027]]}}], "notes_on_the_results": {"notes": ["the search could add or remove atoms at the chemical potentials given, as if from a reservoir, and the interface energy includes what that gained; had the two crystals been their only source, with pure elements left over or the alloy's proportions shifted, the same cells would give 0.93 J/m², or less if those elements reacted in turn"]}, "run_times": ["structure search with the learned potential PET-MAD, 5 runs (97 to 218 atoms): 663 to 1,726 s each on 16 vCPUs (AMD EPYC).", "r²SCAN relaxation in our DFT code (110 atoms): 188 s on 16 vCPUs (AMD EPYC).", "r²SCAN single point in our DFT code (110 atoms): 530 s on 16 vCPUs (AMD EPYC).", "r²SCAN relaxation in our DFT code (218 atoms): 426 s on 60 vCPUs (AMD EPYC).", "r²SCAN single point in our DFT code (218 atoms): 207 s on 60 vCPUs (AMD EPYC)."]}